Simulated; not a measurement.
{"material": "TiAl₃ on CdSe(0001)", "family": "metallic compounds on III–V and II–VI semiconductors", "design": {"semiconductor": "CdSe", "face": "(0001)", "contact": "TiAl3"}, "name": "TiAl₃ on CdSe(0001)", "semiconductor": "CdSe", "semiconductor_face": "(0001)", "contact": "TiAl3", "contact_structure": "D0₂₂", "contact_space_group": "I4/mmm", "spin": "none, so any magnetic order is left out", "terminating_element": null, "segregated_element": null, "method": "Periodic cells of alternating semiconductor and contact, each with two interfaces and its own orientation of the contact, which takes the strain. The learned potential PET-MAD chose each cell's endings and arrangement. Our DFT code then relaxed all but the semiconductor's middle in r²SCAN (PAW, 480 eV). A barrier joins r²SCAN's Fermi level to the bulk's HSE06 band edges through the electrostatic potential in that middle, with spin–orbit coupling in the valence edge. It is the named face's, and the interface energy is the mean of that face's and the opposite one's. The interface energy is against the bulk semiconductor and the strained contact, whose strain energy is the learned potential's, at the chemical potentials given, which are in the middle of any range that is left free, and against the pure element for any added atoms. That with no reservoir has each cell at the potentials that favour it least, of those that the two crystals allow. A relaxation has settled once its forces are under 0.12 eV/Å and the next step promises under 0.03 eV, or once they are under 0.35 eV/Å and two steps have gained under 0.03 eV.", "check_against_measurements": {"summary": "This method failed its comparison with measurements on such contacts. Against 47 published barriers of cleanly laid contacts on III–V crystals, nearly all pure metals and two on an antimony-covered face, it was 0.30 eV off (root mean square), and 0.19 eV too low on average. The difference between two contacts on one crystal was 0.22 eV off, which is worse than the 0.17 eV of predicting none, though the difference between two semiconductors under one metal did beat that. These compounds, the ordered alloys and interface energies are unchecked. So these values are this method's, and aren't known to be a real contact's.", "properties": {}}, "notes": ["on this polar face the barrier is rough, as the potential's slope in the semiconductor's middle is followed in a straight line to the face", "every interface is clean and at 0 K; the search lets the outer 3 to 4 Å of each crystal mix, which for a reactive metal can take up most or all of the contact, as that may be only 11 Å thick", "the search is short and can miss the lowest arrangement, and the barriers have no image lowering or band bending", "the k-mesh is shifted to leave out the zone's centre, so states at a band's very edge aren't sampled; a negative barrier means that the Fermi level lies in the band, and its size is rough", "VASP supplied the band edges' small steps from the k-mesh to the true extrema, and the spin–orbit shift", "the search could add or remove outer atoms, so the element that meets the contact needn't be the one that usually ends this face", "the comparison with measurements above has no II–VI crystal; in a separate one, electron barriers on ZnS, ZnTe and CdTe were nearly 0.4 eV too low"], "caution": "Some of these results are doubtful; see the notes after them.", "electron_barrier_eV": -0.68, "hole_barrier_eV": 2.1, "hse06_band_gap_eV": 1.41, "interface_energy_J_per_m2": 0.62, "interface_energy_with_no_reservoir_J_per_m2": 1.17, "values_are": "means over the cells", "cells_without_a_result": 0, "barrier_standard_error_eV": 0.16, "barrier_standard_error_is": "from these cells' scatter", "chemical_potentials_against_the_elements_eV": {"Cd": -0.76, "Se": -0.76, "Ti": -0.87, "Al": -0.29}, "cells": [{"contact_face": "(100)", "contact_strains_percent": [1.5, -1.6], "area_angstrom2": 65.4, "formula": "Al42Cd27Se32Ti14", "electron_barrier_eV": -0.68, "hole_barrier_eV": 2.09, "interface_energy_J_per_m2": 0.62, "rough_electron_barrier_at_the_opposite_face_eV": 0.77, "k_mesh": [4, 4, 1], "largest_force_eV_per_angstrom": 0.05, "relaxation_settled": true, "thickest_mixed_layer_angstrom": 0.0, "contact_atoms": 56, "contact_atoms_over_3.6_angstrom_from_the_semiconductors": 40, "structure_from_the_learned_potential": {"lattice_angstrom": [[0.0, 7.528, 0.0], [-8.692, 0.0, 0.0], [-2.834, 3.024, 39.7]], "species": ["Al", "Al", "Al", "Al", "Al", "Ti", "Al", "Ti", "Al", "Al", "Al", "Al", "Al", "Ti", "Ti", "Al", "Se", "Se", "Se", "Se", "Cd", "Cd", "Cd", "Se", "Se", "Se", "Se", "Cd", "Cd", "Cd", "Cd", "Se", "Se", "Se", "Se", "Cd", "Cd", "Cd", "Cd", "Se", "Se", "Se", "Se", "Cd", "Cd", "Cd", "Cd", "Se", "Se", "Se", "Se", "Cd", "Cd", "Cd", "Cd", "Se", "Se", "Se", "Se", "Cd", "Cd", "Cd", "Cd", "Se", "Se", "Se", "Se", "Cd", "Cd", "Cd", "Cd", "Se", "Se", "Se", "Se", "Al", "Al", "Al", "Al", "Al", "Al", "Ti", "Ti", "Ti", "Ti", "Al", "Al", "Al", "Al", "Al", "Al", "Al", "Al", "Al", "Al", "Ti", "Ti", "Al", "Al", "Al", "Al", "Al", "Al", "Ti", "Ti", "Al", "Al", "Al", "Al", "Al", "Al", "Ti", "Ti", "Al", "Al"], "cartesian_positions_angstrom": [[-0.436, 1.031, -16.586], [-4.818, 4.786, -16.578], [-0.433, 4.797, -16.559], [-6.95, 2.917, -16.549], [-6.961, 6.666, -16.535], [-2.594, 2.938, -16.513], [-4.8, 1.042, -16.501], [-2.594, 6.665, -16.482], [-4.71, 6.613, -14.753], [-4.671, 2.99, -14.717], [-0.413, 2.89, -14.678], [-0.424, 6.7, -14.666], [-2.57, 1.054, -14.618], [-6.96, 4.765, -14.574], [-6.961, 1.04, -14.542], [-2.518, 4.813, -14.485], [-0.414, 4.767, -12.956], [-6.186, 6.658, -12.877], [-6.156, 2.898, -12.881], [-2.724, 1.288, -12.228], [-0.054, 0.703, -12.158], [-3.165, 3.903, -11.707], [-3.911, 6.534, -11.424], [0.049, 0.071, -9.523], [-6.539, 3.803, -9.502], [-2.187, 3.783, -9.209], [-4.352, 7.525, -9.046], [-6.578, 6.184, -8.436], [-8.586, 2.54, -8.446], [-2.06, 6.329, -8.412], [-4.478, 2.644, -8.402], [-6.519, 6.273, -5.757], [-8.692, 2.509, -5.757], [-2.173, 6.273, -5.757], [-4.346, 2.509, -5.757], [-4.346, 0.0, -4.877], [-6.519, 3.764, -4.877], [0.0, 0.0, -4.877], [-2.173, 3.764, -4.877], [-4.346, 0.0, -2.212], [-6.519, 3.764, -2.212], [0.0, 0.0, -2.212], [-2.173, 3.764, -2.212], [-6.519, 6.273, -1.332], [-8.692, 2.509, -1.332], [-2.173, 6.273, -1.332], [-4.346, 2.509, -1.332], [-6.519, 6.273, 1.332], [-8.692, 2.509, 1.332], [-2.173, 6.273, 1.332], [-4.346, 2.509, 1.332], [-4.346, 0.0, 2.212], [-6.519, 3.764, 2.212], [0.0, 0.0, 2.212], [-2.173, 3.764, 2.212], [-4.346, 0.0, 4.877], [-6.519, 3.764, 4.877], [0.0, 0.0, 4.877], [-2.173, 3.764, 4.877], [-6.519, 6.273, 5.757], [-8.692, 2.509, 5.757], [-2.173, 6.273, 5.757], [-4.346, 2.509, 5.757], [-6.359, 6.278, 8.452], [-8.852, 2.496, 8.436], [-2.018, 6.258, 8.438], [-4.508, 2.515, 8.451], [-4.16, 0.024, 9.24], [-6.71, 3.786, 9.244], [0.156, 0.005, 9.249], [-2.332, 3.769, 9.259], [-3.059, 4.038, 11.866], [-7.848, 0.272, 11.865], [-7.539, 4.044, 11.867], [-3.36, 0.279, 11.871], [-5.501, 4.056, 13.554], [-5.39, 0.291, 13.559], [-7.617, 2.151, 13.613], [-3.279, 2.2, 13.617], [-7.614, 5.966, 13.613], [-3.274, 5.914, 13.616], [-1.083, 4.052, 13.615], [-1.123, 0.291, 13.616], [-5.449, 2.176, 15.443], [-5.448, 5.939, 15.443], [-1.098, 2.174, 15.484], [-1.096, 5.939, 15.482], [-7.616, 4.056, 15.53], [-3.284, 0.292, 15.534], [-7.627, 0.292, 15.548], [-3.272, 4.056, 15.55], [-7.618, 5.937, 17.425], [-7.618, 2.176, 17.423], [-3.282, 5.94, 17.425], [-3.282, 2.173, 17.424], [-1.1, 4.058, 17.4], [-1.106, 0.292, 17.404], [-5.444, 4.057, 17.401], [-5.448, 0.293, 17.403], [-3.286, 4.057, 19.332], [-3.284, 0.293, 19.321], [-7.617, 4.054, 19.326], [-7.616, 0.294, 19.334], [-5.45, 2.178, 19.339], [-5.449, 5.936, 19.34], [-1.1, 2.18, 19.314], [-1.1, 5.933, 19.316], [-7.625, 2.19, 21.249], [-7.623, 5.924, 21.237], [-3.268, 2.167, 21.241], [-3.267, 5.947, 21.243], [-1.098, 0.296, 21.212], [-1.104, 4.052, 21.237], [-5.439, 0.3, 21.267], [-5.449, 4.054, 21.28]]}, "structure_relaxed_in_r2scan": {"lattice_angstrom": [[0.0, 7.528, 0.0], [-8.692, 0.0, 0.0], [-2.827, 3.028, 39.727]], "species": ["Al", "Al", "Al", "Al", "Al", "Ti", "Al", "Ti", "Al", "Al", "Al", "Al", "Al", "Ti", "Ti", "Al", "Se", "Se", "Se", "Se", "Cd", "Cd", "Cd", "Se", "Se", "Se", "Se", "Cd", "Cd", "Cd", "Cd", "Se", "Se", "Se", "Se", "Cd", "Cd", "Cd", "Cd", "Se", "Se", "Se", "Se", "Cd", "Cd", "Cd", "Cd", "Se", "Se", "Se", "Se", "Cd", "Cd", "Cd", "Cd", "Se", "Se", "Se", "Se", "Cd", "Cd", "Cd", "Cd", "Se", "Se", "Se", "Se", "Cd", "Cd", "Cd", "Cd", "Se", "Se", "Se", "Se", "Al", "Al", "Al", "Al", "Al", "Al", "Ti", "Ti", "Ti", "Ti", "Al", "Al", "Al", "Al", "Al", "Al", "Al", "Al", "Al", "Al", "Ti", "Ti", "Al", "Al", "Al", "Al", "Al", "Al", "Ti", "Ti", "Al", "Al", "Al", "Al", "Al", "Al", "Ti", "Ti", "Al", "Al"], "cartesian_positions_angstrom": [[-0.446, 1.029, -16.575], [-4.815, 4.783, -16.587], [-0.437, 4.795, -16.585], [-6.941, 2.921, -16.56], [-6.952, 6.656, -16.541], [-2.597, 2.923, -16.523], [-4.792, 1.041, -16.512], [-2.594, 6.674, -16.503], [-4.73, 6.6, -14.762], [-4.677, 2.998, -14.712], [-0.424, 2.92, -14.702], [-0.43, 6.678, -14.677], [-2.584, 1.048, -14.614], [-6.94, 4.754, -14.597], [-6.931, 1.037, -14.564], [-2.532, 4.816, -14.492], [-0.409, 4.784, -12.944], [-6.196, 6.632, -12.878], [-6.17, 2.858, -12.876], [-2.68, 1.256, -12.235], [0.01, 0.706, -12.135], [-3.166, 3.884, -11.744], [-3.907, 6.536, -11.45], [0.042, 0.068, -9.489], [-6.552, 3.8, -9.469], [-2.2, 3.783, -9.222], [-4.366, 7.524, -9.055], [-6.584, 6.186, -8.441], [-8.609, 2.544, -8.451], [-2.079, 6.33, -8.422], [-4.474, 2.632, -8.418], [-6.519, 6.273, -5.757], [-8.692, 2.509, -5.757], [-2.173, 6.273, -5.757], [-4.346, 2.509, -5.757], [-4.346, 0.0, -4.877], [-6.519, 3.764, -4.877], [0.0, 0.0, -4.877], [-2.173, 3.764, -4.877], [-4.346, 0.0, -2.212], [-6.519, 3.764, -2.212], [0.0, 0.0, -2.212], [-2.173, 3.764, -2.212], [-6.519, 6.273, -1.332], [-8.692, 2.509, -1.332], [-2.173, 6.273, -1.332], [-4.346, 2.509, -1.332], [-6.519, 6.273, 1.332], [-8.692, 2.509, 1.332], [-2.173, 6.273, 1.332], [-4.346, 2.509, 1.332], [-4.346, 0.0, 2.212], [-6.519, 3.764, 2.212], [0.0, 0.0, 2.212], [-2.173, 3.764, 2.212], [-4.346, 0.0, 4.877], [-6.519, 3.764, 4.877], [0.0, 0.0, 4.877], [-2.173, 3.764, 4.877], [-6.519, 6.273, 5.757], [-8.692, 2.509, 5.757], [-2.173, 6.273, 5.757], [-4.346, 2.509, 5.757], [-6.356, 6.277, 8.438], [-8.844, 2.499, 8.416], [-2.027, 6.262, 8.416], [-4.515, 2.515, 8.438], [-4.169, 0.026, 9.274], [-6.702, 3.789, 9.277], [0.149, 0.001, 9.238], [-2.328, 3.765, 9.242], [-2.98, 4.032, 11.864], [-7.917, 0.267, 11.866], [-7.589, 4.035, 11.865], [-3.298, 0.271, 11.867], [-5.519, 4.057, 13.57], [-5.374, 0.293, 13.568], [-7.593, 2.15, 13.654], [-3.307, 2.202, 13.656], [-7.591, 5.964, 13.653], [-3.306, 5.914, 13.657], [-1.092, 4.06, 13.62], [-1.115, 0.296, 13.618], [-5.45, 2.175, 15.449], [-5.448, 5.941, 15.45], [-1.103, 2.178, 15.491], [-1.102, 5.942, 15.491], [-7.627, 4.058, 15.528], [-3.276, 0.295, 15.525], [-7.635, 0.293, 15.545], [-3.267, 4.057, 15.544], [-7.606, 5.939, 17.431], [-7.605, 2.176, 17.428], [-3.295, 5.94, 17.424], [-3.295, 2.177, 17.425], [-1.098, 4.06, 17.402], [-1.106, 0.296, 17.408], [-5.451, 4.059, 17.397], [-5.453, 0.295, 17.4], [-3.288, 4.059, 19.343], [-3.284, 0.295, 19.335], [-7.61, 4.057, 19.336], [-7.612, 0.298, 19.35], [-5.446, 2.177, 19.344], [-5.446, 5.94, 19.346], [-1.098, 2.184, 19.324], [-1.097, 5.933, 19.324], [-7.616, 2.191, 21.264], [-7.615, 5.928, 21.251], [-3.269, 2.175, 21.258], [-3.27, 5.94, 21.261], [-1.093, 0.297, 21.202], [-1.098, 4.056, 21.244], [-5.43, 0.3, 21.281], [-5.449, 4.055, 21.282]]}}, {"contact_face": "(001)", "contact_strains_percent": [-0.5, -1.6], "area_angstrom2": 114.5, "formula": "Al94Cd48Se56Ti32", "electron_barrier_eV": -0.93, "hole_barrier_eV": 2.34, "interface_energy_J_per_m2": 0.6, "rough_electron_barrier_at_the_opposite_face_eV": 0.41, "depth_of_the_deepest_atom_whose_bonding_differs_from_the_bulks_angstrom": 3.5, "k_mesh": [4, 2, 1], "largest_force_eV_per_angstrom": 0.057, "relaxation_settled": true, "thickest_mixed_layer_angstrom": 0.0, "contact_atoms": 126, "contact_atoms_over_3.6_angstrom_from_the_semiconductors": 92, "structure_from_the_learned_potential": {"lattice_angstrom": [[0.0, 7.528, 0.0], [-15.211, -3.764, 0.0], [-6.523, -2.256, 42.861]], "species": ["Al", "Al", "Al", "Al", "Al", "Al", "Al", "Al", "Al", "Al", "Al", "Al", "Al", "Al", "Al", "Al", "Al", "Al", "Al", "Al", "Al", "Al", "Al", "Ti", "Ti", "Ti", "Ti", "Ti", "Ti", "Ti", "Ti", "Se", "Se", "Se", "Se", "Se", "Se", "Cd", "Cd", "Cd", "Cd", "Cd", "Cd", "Se", "Se", "Se", "Se", "Se", "Se", "Se", "Cd", "Cd", "Cd", "Cd", "Cd", "Cd", "Cd", "Se", "Se", "Se", "Se", "Se", "Se", "Se", "Cd", "Cd", "Cd", "Cd", "Cd", "Cd", "Cd", "Se", "Se", "Se", "Se", "Se", "Se", "Se", "Cd", "Cd", "Cd", "Cd", "Cd", "Cd", "Cd", "Se", "Se", "Se", "Se", "Se", "Se", "Se", "Cd", "Cd", "Cd", "Cd", "Cd", "Cd", "Cd", "Se", "Se", "Se", "Se", "Se", "Se", "Se", "Cd", "Cd", "Cd", "Cd", "Cd", "Cd", "Cd", "Se", "Se", "Se", "Se", "Se", "Se", "Se", "Cd", "Cd", "Cd", "Cd", "Cd", "Cd", "Cd", "Se", "Se", "Se", "Se", "Se", "Se", "Se", "Se", "Al", "Al", "Al", "Al", "Al", "Al", "Al", "Al", "Al", "Al", "Al", "Al", "Al", "Al", "Al", "Ti", "Ti", "Ti", "Ti", "Ti", "Ti", "Ti", "Ti", "Al", "Al", "Al", "Al", "Al", "Al", "Al", "Al", "Al", "Al", "Al", "Al", "Al", "Al", "Al", "Al", "Al", "Al", "Al", "Al", "Al", "Al", "Al", "Al", "Ti", "Ti", "Ti", "Ti", "Ti", "Ti", "Ti", "Ti", "Al", "Al", "Al", "Al", "Al", "Al", "Al", "Al", "Al", "Al", "Al", "Al", "Al", "Al", "Al", "Al", "Al", "Al", "Al", "Al", "Al", "Al", "Al", "Al", "Ti", "Ti", "Ti", "Ti", "Ti", "Ti", "Ti", "Ti", "Al", "Al", "Al", "Al", "Al", "Al", "Al", "Al"], "cartesian_positions_angstrom": [[-5.57, 4.516, -16.56], [-7.477, -1.125, -16.535], [-7.478, 2.605, -16.532], [-5.574, 0.745, -16.534], [-15.086, 2.631, -16.505], [-3.701, 6.391, -16.524], [-9.371, 0.747, -16.486], [-11.28, 2.619, -16.476], [-13.17, 0.762, -16.471], [-9.391, 4.51, -16.474], [-11.279, -1.124, -16.46], [-1.786, 0.77, -16.476], [-1.804, 4.525, -16.471], [-15.094, -1.114, -16.452], [-3.697, 2.642, -16.467], [-13.197, -3.012, -16.446], [-7.426, 4.491, -14.61], [-11.309, 4.486, -14.453], [-15.099, 0.835, -14.419], [-15.085, -3.035, -14.395], [-3.71, 0.717, -14.42], [-3.786, 4.594, -14.375], [-11.234, 0.775, -14.345], [-1.813, 6.421, -14.377], [-5.703, -1.05, -14.336], [-5.636, 2.52, -14.346], [-13.211, -1.063, -14.285], [-13.162, 2.594, -14.267], [-9.276, -1.105, -14.261], [-9.269, 2.554, -14.2], [-1.831, 2.704, -14.209], [-7.403, 0.727, -13.534], [-11.323, -1.276, -12.494], [-8.644, 4.46, -12.477], [-3.898, 2.369, -12.471], [-15.085, -1.432, -12.458], [-1.834, 4.925, -12.51], [-11.39, 3.146, -11.921], [-5.898, 4.637, -11.906], [-13.283, 0.809, -11.865], [-4.427, -0.452, -11.801], [-14.551, 3.39, -11.79], [-9.514, 0.906, -11.634], [-6.437, 3.779, -9.403], [-8.695, 0.037, -9.31], [-10.895, 3.764, -9.343], [-13.081, 0.049, -9.321], [-15.216, 3.726, -9.277], [-4.273, -0.024, -9.226], [-2.167, 3.698, -9.419], [-15.292, -1.236, -8.425], [-10.897, -1.219, -8.444], [-13.038, 2.526, -8.362], [-6.459, -1.28, -8.414], [-8.668, 2.575, -8.426], [-2.132, 6.081, -8.407], [-4.254, 2.559, -8.408], [-15.211, -1.255, -5.757], [-10.865, -1.255, -5.757], [-13.038, 2.509, -5.757], [-6.519, -1.255, -5.757], [-8.692, 2.509, -5.757], [-2.173, 6.273, -5.757], [-4.346, 2.509, -5.757], [-13.038, 0.0, -4.877], [-8.692, 0.0, -4.877], [-10.865, 3.764, -4.877], [-4.346, 0.0, -4.877], [-6.519, 3.764, -4.877], [0.0, 0.0, -4.877], [-2.173, 3.764, -4.877], [-13.038, 0.0, -2.212], [-8.692, 0.0, -2.212], [-10.865, 3.764, -2.212], [-4.346, 0.0, -2.212], [-6.519, 3.764, -2.212], [0.0, 0.0, -2.212], [-2.173, 3.764, -2.212], [-15.211, -1.255, -1.332], [-10.865, -1.255, -1.332], [-13.038, 2.509, -1.332], [-6.519, -1.255, -1.332], [-8.692, 2.509, -1.332], [-2.173, 6.273, -1.332], [-4.346, 2.509, -1.332], [-15.211, -1.255, 1.332], [-10.865, -1.255, 1.332], [-13.038, 2.509, 1.332], [-6.519, -1.255, 1.332], [-8.692, 2.509, 1.332], [-2.173, 6.273, 1.332], [-4.346, 2.509, 1.332], [-13.038, 0.0, 2.212], [-8.692, 0.0, 2.212], [-10.865, 3.764, 2.212], [-4.346, 0.0, 2.212], [-6.519, 3.764, 2.212], [0.0, 0.0, 2.212], [-2.173, 3.764, 2.212], [-13.038, 0.0, 4.877], [-8.692, 0.0, 4.877], [-10.865, 3.764, 4.877], [-4.346, 0.0, 4.877], [-6.519, 3.764, 4.877], [0.0, 0.0, 4.877], [-2.173, 3.764, 4.877], [-15.211, -1.255, 5.757], [-10.865, -1.255, 5.757], [-13.038, 2.509, 5.757], [-6.519, -1.255, 5.757], [-8.692, 2.509, 5.757], [-2.173, 6.273, 5.757], [-4.346, 2.509, 5.757], [-15.189, -1.231, 8.452], [-10.816, -1.263, 8.455], [-13.077, 2.515, 8.45], [-6.508, -1.277, 8.465], [-8.672, 2.572, 8.462], [-2.213, 6.268, 8.46], [-4.345, 2.582, 8.45], [-8.658, 0.049, 9.156], [-4.368, 0.066, 9.158], [-12.996, -0.006, 9.204], [-15.254, 3.778, 9.194], [-10.888, 3.748, 9.262], [-2.158, 3.773, 9.337], [-6.494, 3.791, 9.469], [-4.53, 4.177, 11.832], [-12.0, 4.117, 11.85], [-12.187, 0.351, 11.862], [-0.832, 4.129, 11.866], [-8.182, 4.143, 11.872], [-0.678, 0.351, 11.881], [-4.494, 0.305, 11.885], [-8.298, 0.357, 11.894], [-4.507, 2.272, 13.479], [-0.884, 2.266, 13.614], [-8.108, 2.276, 13.615], [-10.16, 4.099, 13.634], [-14.051, 0.334, 13.629], [-2.794, 4.358, 13.625], [-14.045, -3.353, 13.635], [-10.166, 0.412, 13.637], [-6.205, 4.373, 13.634], [-12.132, 2.261, 13.645], [-12.073, -1.511, 13.646], [-2.785, 0.168, 13.655], [-6.217, 0.164, 13.655], [-0.727, 6.017, 13.657], [-8.275, -1.512, 13.663], [-14.025, -1.507, 15.522], [-10.177, 2.255, 15.526], [-2.678, 2.254, 15.533], [-14.037, 2.256, 15.526], [-6.317, 2.253, 15.54], [-10.164, -1.504, 15.533], [-2.536, 6.021, 15.673], [-6.458, -1.503, 15.68], [-12.108, 0.373, 15.753], [-12.095, 4.137, 15.756], [-0.717, 0.4, 15.762], [-8.276, 0.404, 15.767], [-0.728, 4.108, 15.765], [-8.268, 4.11, 15.771], [-4.499, 4.204, 15.783], [-4.496, 0.308, 15.788], [-14.012, 0.37, 17.781], [-2.6, 4.143, 17.814], [-6.398, 4.143, 17.818], [-10.196, 4.135, 17.785], [-14.011, -3.381, 17.781], [-2.598, 0.374, 17.815], [-6.399, 0.376, 17.819], [-10.197, 0.384, 17.785], [-0.698, 6.022, 17.808], [-4.498, 6.023, 17.838], [-8.298, -1.504, 17.812], [-12.099, -1.505, 17.784], [-0.711, 2.258, 17.803], [-4.498, 2.258, 17.793], [-8.286, 2.258, 17.808], [-12.109, 2.258, 17.784], [-12.104, 4.141, 19.905], [-0.693, 0.381, 19.927], [-4.497, 0.379, 19.949], [-8.302, 0.382, 19.93], [-12.103, 0.377, 19.905], [-0.693, 4.137, 19.926], [-4.497, 4.139, 19.948], [-8.302, 4.138, 19.932], [-14.008, 2.258, 19.939], [-2.595, 6.023, 19.969], [-6.401, -1.504, 19.973], [-10.2, -1.505, 19.942], [-14.004, -1.505, 19.942], [-2.599, 2.258, 19.959], [-6.397, 2.259, 19.961], [-10.204, 2.259, 19.945], [-12.105, 2.259, 22.06], [-0.696, 6.022, 22.081], [-4.498, 6.025, 22.099], [-8.303, -1.502, 22.085], [-12.105, -1.504, 22.06], [-0.697, 2.258, 22.08], [-4.498, 2.259, 22.097], [-8.302, 2.259, 22.082], [-14.009, -3.387, 22.071], [-2.598, 0.378, 22.098], [-6.399, 0.38, 22.101], [-10.2, 0.378, 22.074], [-14.008, 0.377, 22.071], [-2.597, 4.141, 22.097], [-6.398, 4.141, 22.098], [-10.202, 4.142, 22.072], [-10.199, -1.499, 24.227], [-14.009, -1.506, 24.221], [-2.593, 2.256, 24.258], [-6.402, 2.255, 24.254], [-10.202, 2.255, 24.226], [-14.008, 2.254, 24.219], [-2.589, 6.024, 24.263], [-6.401, -1.496, 24.256], [-12.104, 4.144, 24.181], [-0.695, 0.378, 24.225], [-4.496, 0.377, 24.244], [-8.304, 0.38, 24.238], [-12.103, 0.371, 24.19], [-0.697, 4.135, 24.22], [-4.498, 4.143, 24.228], [-8.303, 4.142, 24.215]]}, "structure_relaxed_in_r2scan": {"lattice_angstrom": [[0.0, 7.528, 0.0], [-15.211, -3.764, 0.0], [-6.523, -2.26, 42.817]], "species": ["Al", "Al", "Al", "Al", "Al", "Al", "Al", "Al", "Al", "Al", "Al", "Al", "Al", "Al", "Al", "Al", "Al", "Al", "Al", "Al", "Al", "Al", "Al", "Ti", "Ti", "Ti", "Ti", "Ti", "Ti", "Ti", "Ti", "Se", "Se", "Se", "Se", "Se", "Se", "Cd", "Cd", "Cd", "Cd", "Cd", "Cd", "Se", "Se", "Se", "Se", "Se", "Se", "Se", "Cd", "Cd", "Cd", "Cd", "Cd", "Cd", "Cd", "Se", "Se", "Se", "Se", "Se", "Se", "Se", "Cd", "Cd", "Cd", "Cd", "Cd", "Cd", "Cd", "Se", "Se", "Se", "Se", "Se", "Se", "Se", "Cd", "Cd", "Cd", "Cd", "Cd", "Cd", "Cd", "Se", "Se", "Se", "Se", "Se", "Se", "Se", "Cd", "Cd", "Cd", "Cd", "Cd", "Cd", "Cd", "Se", "Se", "Se", "Se", "Se", "Se", "Se", "Cd", "Cd", "Cd", "Cd", "Cd", "Cd", "Cd", "Se", "Se", "Se", "Se", "Se", "Se", "Se", "Cd", "Cd", "Cd", "Cd", "Cd", "Cd", "Cd", "Se", "Se", "Se", "Se", "Se", "Se", "Se", "Se", "Al", "Al", "Al", "Al", "Al", "Al", "Al", "Al", "Al", "Al", "Al", "Al", "Al", "Al", "Al", "Ti", "Ti", "Ti", "Ti", "Ti", "Ti", "Ti", "Ti", "Al", "Al", "Al", "Al", "Al", "Al", "Al", "Al", "Al", "Al", "Al", "Al", "Al", "Al", "Al", "Al", "Al", "Al", "Al", "Al", "Al", "Al", "Al", "Al", "Ti", "Ti", "Ti", "Ti", "Ti", "Ti", "Ti", "Ti", "Al", "Al", "Al", "Al", "Al", "Al", "Al", "Al", "Al", "Al", "Al", "Al", "Al", "Al", "Al", "Al", "Al", "Al", "Al", "Al", "Al", "Al", "Al", "Al", "Ti", "Ti", "Ti", "Ti", "Ti", "Ti", "Ti", "Ti", "Al", "Al", "Al", "Al", "Al", "Al", "Al", "Al"], "cartesian_positions_angstrom": [[-5.581, 4.521, -16.549], [-7.495, -1.126, -16.533], [-7.47, 2.618, -16.53], [-5.584, 0.75, -16.531], [-15.084, 2.635, -16.485], [-3.702, 6.399, -16.51], [-9.366, 0.754, -16.484], [-11.28, 2.616, -16.475], [-13.185, 0.77, -16.466], [-9.388, 4.512, -16.49], [-11.281, -1.108, -16.457], [-1.787, 0.774, -16.482], [-1.804, 4.527, -16.464], [-15.099, -1.107, -16.445], [-3.694, 2.646, -16.465], [-13.187, -3.007, -16.445], [-7.442, 4.5, -14.564], [-11.283, 4.502, -14.48], [-15.108, 0.828, -14.394], [-15.081, -3.003, -14.438], [-3.724, 0.733, -14.457], [-3.775, 4.584, -14.366], [-11.234, 0.767, -14.355], [-1.81, 6.445, -14.344], [-5.713, -1.06, -14.333], [-5.653, 2.542, -14.342], [-13.21, -1.054, -14.275], [-13.157, 2.608, -14.277], [-9.26, -1.073, -14.263], [-9.246, 2.534, -14.183], [-1.832, 2.674, -14.192], [-7.387, 0.722, -13.558], [-11.297, -1.282, -12.506], [-8.718, 4.41, -12.444], [-3.87, 2.338, -12.489], [-15.098, -1.426, -12.443], [-1.832, 5.0, -12.451], [-11.427, 3.169, -11.932], [-5.913, 4.646, -11.972], [-13.268, 0.816, -11.904], [-4.389, -0.459, -11.854], [-14.567, 3.387, -11.843], [-9.539, 0.924, -11.658], [-6.45, 3.769, -9.41], [-8.691, 0.035, -9.308], [-10.9, 3.754, -9.316], [-13.078, 0.038, -9.324], [-15.224, 3.719, -9.285], [-4.282, -0.031, -9.241], [-2.17, 3.691, -9.365], [-15.274, -1.255, -8.453], [-10.894, -1.224, -8.472], [-13.051, 2.516, -8.379], [-6.464, -1.293, -8.44], [-8.664, 2.573, -8.448], [-2.141, 6.097, -8.426], [-4.28, 2.54, -8.435], [-15.211, -1.255, -5.757], [-10.865, -1.255, -5.757], [-13.038, 2.509, -5.757], [-6.519, -1.255, -5.757], [-8.692, 2.509, -5.757], [-2.173, 6.273, -5.757], [-4.346, 2.509, -5.757], [-13.038, 0.0, -4.877], [-8.692, 0.0, -4.877], [-10.865, 3.764, -4.877], [-4.346, 0.0, -4.877], [-6.519, 3.764, -4.877], [0.0, 0.0, -4.877], [-2.173, 3.764, -4.877], [-13.038, 0.0, -2.212], [-8.692, 0.0, -2.212], [-10.865, 3.764, -2.212], [-4.346, 0.0, -2.212], [-6.519, 3.764, -2.212], [0.0, 0.0, -2.212], [-2.173, 3.764, -2.212], [-15.211, -1.255, -1.332], [-10.865, -1.255, -1.332], [-13.038, 2.509, -1.332], [-6.519, -1.255, -1.332], [-8.692, 2.509, -1.332], [-2.173, 6.273, -1.332], [-4.346, 2.509, -1.332], [-15.211, -1.255, 1.332], [-10.865, -1.255, 1.332], [-13.038, 2.509, 1.332], [-6.519, -1.255, 1.332], [-8.692, 2.509, 1.332], [-2.173, 6.273, 1.332], [-4.346, 2.509, 1.332], [-13.038, 0.0, 2.212], [-8.692, 0.0, 2.212], [-10.865, 3.764, 2.212], [-4.346, 0.0, 2.212], [-6.519, 3.764, 2.212], [0.0, 0.0, 2.212], [-2.173, 3.764, 2.212], [-13.038, 0.0, 4.877], [-8.692, 0.0, 4.877], [-10.865, 3.764, 4.877], [-4.346, 0.0, 4.877], [-6.519, 3.764, 4.877], [0.0, 0.0, 4.877], [-2.173, 3.764, 4.877], [-15.211, -1.255, 5.757], [-10.865, -1.255, 5.757], [-13.038, 2.509, 5.757], [-6.519, -1.255, 5.757], [-8.692, 2.509, 5.757], [-2.173, 6.273, 5.757], [-4.346, 2.509, 5.757], [-15.206, -1.227, 8.441], [-10.827, -1.257, 8.44], [-13.057, 2.524, 8.438], [-6.504, -1.276, 8.449], [-8.649, 2.577, 8.454], [-2.204, 6.268, 8.443], [-4.341, 2.575, 8.43], [-8.659, 0.046, 9.181], [-4.361, 0.059, 9.204], [-13.018, 0.0, 9.232], [-15.239, 3.776, 9.222], [-10.856, 3.758, 9.304], [-2.181, 3.784, 9.395], [-6.462, 3.806, 9.538], [-4.541, 4.179, 11.835], [-12.03, 4.128, 11.852], [-12.172, 0.361, 11.865], [-0.81, 4.143, 11.859], [-8.229, 4.156, 11.865], [-0.688, 0.359, 11.886], [-4.499, 0.321, 11.9], [-8.3, 0.364, 11.901], [-4.511, 2.279, 13.532], [-0.868, 2.277, 13.63], [-8.133, 2.286, 13.632], [-10.174, 4.112, 13.663], [-14.037, 0.346, 13.662], [-2.793, 4.339, 13.659], [-14.058, -3.359, 13.666], [-10.158, 0.406, 13.675], [-6.21, 4.354, 13.669], [-12.127, 2.265, 13.658], [-12.082, -1.506, 13.659], [-2.792, 0.183, 13.688], [-6.223, 0.18, 13.686], [-0.746, 6.016, 13.678], [-8.264, -1.517, 13.683], [-14.026, -1.505, 15.529], [-10.189, 2.262, 15.532], [-2.67, 2.26, 15.53], [-14.038, 2.258, 15.53], [-6.339, 2.258, 15.539], [-10.178, -1.509, 15.537], [-2.566, 6.021, 15.677], [-6.442, -1.503, 15.685], [-12.11, 0.376, 15.744], [-12.105, 4.139, 15.749], [-0.728, 0.395, 15.747], [-8.278, 0.396, 15.748], [-0.733, 4.122, 15.753], [-8.272, 4.123, 15.759], [-4.505, 4.198, 15.775], [-4.504, 0.32, 15.776], [-14.014, 0.372, 17.768], [-2.602, 4.142, 17.794], [-6.403, 4.145, 17.797], [-10.201, 4.136, 17.771], [-14.017, -3.382, 17.77], [-2.602, 0.374, 17.795], [-6.403, 0.376, 17.798], [-10.199, 0.383, 17.769], [-0.706, 6.025, 17.793], [-4.502, 6.025, 17.825], [-8.3, -1.501, 17.793], [-12.104, -1.505, 17.776], [-0.714, 2.258, 17.789], [-4.503, 2.255, 17.774], [-8.291, 2.256, 17.789], [-12.11, 2.258, 17.776], [-12.109, 4.142, 19.89], [-0.701, 0.387, 19.91], [-4.5, 0.381, 19.928], [-8.306, 0.385, 19.913], [-12.106, 0.376, 19.889], [-0.698, 4.131, 19.91], [-4.503, 4.139, 19.926], [-8.304, 4.135, 19.91], [-14.014, 2.26, 19.936], [-2.598, 6.023, 19.964], [-6.404, -1.502, 19.968], [-10.202, -1.504, 19.933], [-14.006, -1.505, 19.937], [-2.605, 2.259, 19.952], [-6.399, 2.258, 19.954], [-10.21, 2.26, 19.937], [-12.106, 2.258, 22.044], [-0.7, 6.022, 22.066], [-4.501, 6.028, 22.078], [-8.306, -1.5, 22.069], [-12.107, -1.504, 22.045], [-0.699, 2.257, 22.065], [-4.502, 2.263, 22.079], [-8.307, 2.259, 22.068], [-14.011, -3.389, 22.048], [-2.6, 0.378, 22.076], [-6.405, 0.381, 22.079], [-10.204, 0.379, 22.051], [-14.011, 0.379, 22.05], [-2.602, 4.141, 22.072], [-6.402, 4.143, 22.071], [-10.206, 4.141, 22.046], [-10.205, -1.505, 24.196], [-14.008, -1.504, 24.2], [-2.6, 2.262, 24.228], [-6.407, 2.26, 24.227], [-10.207, 2.261, 24.197], [-14.013, 2.253, 24.198], [-2.596, 6.025, 24.229], [-6.4, -1.498, 24.229], [-12.109, 4.139, 24.148], [-0.7, 0.381, 24.192], [-4.5, 0.384, 24.214], [-8.306, 0.38, 24.211], [-12.104, 0.376, 24.16], [-0.7, 4.135, 24.192], [-4.501, 4.142, 24.198], [-8.303, 4.141, 24.19]]}}, {"contact_face": "(103)", "contact_strains_percent": [3.7, -4.0], "area_angstrom2": 81.8, "formula": "Al48Cd35Se43Ti15", "electron_barrier_eV": -0.24, "hole_barrier_eV": 1.65, "interface_energy_J_per_m2": 0.61, "rough_electron_barrier_at_the_opposite_face_eV": -0.42, "k_mesh": [4, 4, 1], "largest_force_eV_per_angstrom": 0.038, "relaxation_settled": true, "thickest_mixed_layer_angstrom": 0.2, "contact_atoms": 63, "contact_atoms_over_3.6_angstrom_from_the_semiconductors": 38, "structure_from_the_learned_potential": {"lattice_angstrom": [[0.0, 7.528, 0.0], [-10.865, -3.764, 0.0], [2.701, -2.742, 39.755]], "species": ["Al", "Al", "Al", "Al", "Al", "Al", "Ti", "Ti", "Ti", "Al", "Al", "Al", "Al", "Al", "Al", "Al", "Se", "Se", "Al", "Al", "Se", "Se", "Se", "Se", "Se", "Cd", "Cd", "Cd", "Cd", "Cd", "Se", "Se", "Se", "Se", "Se", "Cd", "Cd", "Cd", "Cd", "Cd", "Se", "Se", "Se", "Se", "Se", "Cd", "Cd", "Cd", "Cd", "Cd", "Se", "Se", "Se", "Se", "Se", "Cd", "Cd", "Cd", "Cd", "Cd", "Se", "Se", "Se", "Se", "Se", "Cd", "Cd", "Cd", "Cd", "Cd", "Se", "Se", "Se", "Se", "Se", "Cd", "Cd", "Cd", "Cd", "Cd", "Se", "Se", "Se", "Se", "Se", "Cd", "Cd", "Cd", "Cd", "Cd", "Se", "Se", "Se", "Se", "Se", "Se", "Al", "Al", "Al", "Ti", "Ti", "Ti", "Al", "Al", "Al", "Al", "Al", "Al", "Al", "Al", "Al", "Ti", "Ti", "Ti", "Al", "Al", "Al", "Al", "Al", "Al", "Al", "Al", "Al", "Ti", "Ti", "Ti", "Al", "Al", "Al", "Al", "Al", "Al", "Al", "Al", "Al", "Ti", "Ti", "Ti", "Al", "Al", "Al"], "cartesian_positions_angstrom": [[-4.096, 2.7, -18.193], [-7.696, 3.861, -18.205], [-0.458, 1.441, -18.174], [-10.637, 0.415, -17.822], [-6.918, -0.915, -17.777], [-3.372, 5.453, -17.554], [-9.983, 3.077, -17.008], [-2.725, 0.72, -16.953], [-6.227, 1.751, -16.946], [-1.945, 3.317, -16.524], [-5.662, 4.434, -16.487], [-9.07, -1.994, -16.416], [-8.475, 0.639, -16.128], [-0.599, 1.171, -15.366], [-1.985, 6.304, -15.325], [-7.873, 3.294, -15.332], [-0.052, 4.792, -15.326], [-4.676, 0.362, -15.299], [-4.149, 2.755, -15.184], [-6.771, -1.167, -15.065], [-0.092, 2.264, -13.032], [-8.549, 2.598, -12.923], [-2.196, 6.222, -12.84], [-4.307, 2.724, -12.72], [-6.603, -1.192, -12.659], [-8.891, 0.033, -12.087], [-4.321, 0.134, -12.019], [-10.808, 3.644, -11.901], [-2.014, 3.721, -11.878], [-6.538, 3.809, -11.729], [-8.735, 0.014, -9.414], [-4.35, 0.013, -9.356], [-10.866, 3.749, -9.291], [-2.133, 3.77, -9.272], [-6.513, 3.784, -9.15], [-10.833, -1.262, -8.382], [-6.544, -1.175, -8.398], [-8.713, 2.475, -8.384], [-2.195, 6.291, -8.389], [-4.302, 2.49, -8.387], [-10.865, -1.255, -5.757], [-6.519, -1.255, -5.757], [-8.692, 2.509, -5.757], [-2.173, 6.273, -5.757], [-4.346, 2.509, -5.757], [-8.692, 0.0, -4.877], [-4.346, 0.0, -4.877], [-6.519, 3.764, -4.877], [0.0, 0.0, -4.877], [-2.173, 3.764, -4.877], [-8.692, 0.0, -2.212], [-4.346, 0.0, -2.212], [-6.519, 3.764, -2.212], [0.0, 0.0, -2.212], [-2.173, 3.764, -2.212], [-10.865, -1.255, -1.332], [-6.519, -1.255, -1.332], [-8.692, 2.509, -1.332], [-2.173, 6.273, -1.332], [-4.346, 2.509, -1.332], [-10.865, -1.255, 1.332], [-6.519, -1.255, 1.332], [-8.692, 2.509, 1.332], [-2.173, 6.273, 1.332], [-4.346, 2.509, 1.332], [-8.692, 0.0, 2.212], [-4.346, 0.0, 2.212], [-6.519, 3.764, 2.212], [0.0, 0.0, 2.212], [-2.173, 3.764, 2.212], [-8.692, 0.0, 4.877], [-4.346, 0.0, 4.877], [-6.519, 3.764, 4.877], [0.0, 0.0, 4.877], [-2.173, 3.764, 4.877], [-10.865, -1.255, 5.757], [-6.519, -1.255, 5.757], [-8.692, 2.509, 5.757], [-2.173, 6.273, 5.757], [-4.346, 2.509, 5.757], [-10.849, -1.263, 8.409], [-6.536, -1.215, 8.451], [-8.59, 2.485, 8.468], [-2.119, 6.238, 8.423], [-4.38, 2.501, 8.456], [-10.785, -3.774, 9.151], [-4.31, -0.036, 9.18], [-2.174, 3.707, 9.205], [-6.482, 3.818, 9.392], [-8.693, 0.01, 9.453], [-9.469, -1.126, 11.807], [-10.494, 2.769, 11.809], [-6.86, 1.435, 11.831], [-3.285, 0.193, 11.841], [-5.981, 4.89, 11.889], [-2.297, 3.742, 11.882], [-8.306, 3.227, 13.0], [-4.684, 1.969, 13.008], [-1.068, 0.725, 13.021], [-0.359, 3.349, 13.453], [-7.65, -1.644, 13.477], [-4.015, 4.608, 13.479], [-6.927, 1.037, 14.267], [-10.555, 2.283, 14.28], [-3.317, -0.232, 14.285], [-9.822, -2.439, 14.808], [-2.565, 2.6, 14.839], [-6.194, 3.857, 14.841], [-1.906, 5.249, 15.286], [-5.537, -1.014, 15.285], [-9.146, 0.233, 15.288], [-8.419, 2.937, 15.802], [-4.798, 1.682, 15.813], [-1.184, 0.42, 15.812], [-7.71, -1.87, 16.438], [-0.455, 3.147, 16.453], [-4.081, 4.405, 16.446], [-7.005, 0.859, 17.046], [-10.622, 2.121, 17.048], [-3.384, -0.395, 17.052], [-6.312, 3.551, 17.587], [-9.946, -2.708, 17.574], [-2.694, 2.306, 17.588], [-9.225, 0.003, 18.145], [-1.968, 5.012, 18.137], [-5.598, -1.266, 18.139], [-8.5, 2.69, 18.726], [-1.265, 0.201, 18.724], [-4.882, 1.422, 18.739], [-7.825, -2.129, 19.218], [-0.558, 2.93, 19.314], [-4.179, 4.138, 19.252], [-7.126, 0.592, 19.872], [-10.731, 1.894, 19.86], [-3.473, -0.674, 19.866], [-10.034, -2.932, 20.472], [-2.75, 2.06, 20.472], [-6.384, 3.305, 20.467], [-9.34, -0.204, 21.005], [-2.023, 4.777, 20.981], [-5.664, -1.505, 20.98]]}, "structure_relaxed_in_r2scan": {"lattice_angstrom": [[0.0, 7.528, 0.0], [-10.865, -3.764, 0.0], [2.678, -2.784, 39.743]], "species": ["Al", "Al", "Al", "Al", "Al", "Al", "Ti", "Ti", "Ti", "Al", "Al", "Al", "Al", "Al", "Al", "Al", "Se", "Se", "Al", "Al", "Se", "Se", "Se", "Se", "Se", "Cd", "Cd", "Cd", "Cd", "Cd", "Se", "Se", "Se", "Se", "Se", "Cd", "Cd", "Cd", "Cd", "Cd", "Se", "Se", "Se", "Se", "Se", "Cd", "Cd", "Cd", "Cd", "Cd", "Se", "Se", "Se", "Se", "Se", "Cd", "Cd", "Cd", "Cd", "Cd", "Se", "Se", "Se", "Se", "Se", "Cd", "Cd", "Cd", "Cd", "Cd", "Se", "Se", "Se", "Se", "Se", "Cd", "Cd", "Cd", "Cd", "Cd", "Se", "Se", "Se", "Se", "Se", "Cd", "Cd", "Cd", "Cd", "Cd", "Se", "Se", "Se", "Se", "Se", "Se", "Al", "Al", "Al", "Ti", "Ti", "Ti", "Al", "Al", "Al", "Al", "Al", "Al", "Al", "Al", "Al", "Ti", "Ti", "Ti", "Al", "Al", "Al", "Al", "Al", "Al", "Al", "Al", "Al", "Ti", "Ti", "Ti", "Al", "Al", "Al", "Al", "Al", "Al", "Al", "Al", "Al", "Ti", "Ti", "Ti", "Al", "Al", "Al"], "cartesian_positions_angstrom": [[-4.093, 2.704, -18.205], [-7.693, 3.843, -18.195], [-0.45, 1.441, -18.138], [-10.647, 0.408, -17.814], [-6.912, -0.924, -17.798], [-3.352, 5.425, -17.553], [-9.968, 3.018, -17.02], [-2.752, 0.723, -16.952], [-6.204, 1.709, -16.953], [-1.956, 3.298, -16.533], [-5.664, 4.408, -16.49], [-9.072, -2.032, -16.421], [-8.489, 0.59, -16.157], [-0.602, 1.165, -15.367], [-1.964, 6.336, -15.326], [-7.895, 3.203, -15.344], [-0.062, 4.797, -15.334], [-4.631, 0.285, -15.245], [-4.165, 2.689, -15.22], [-6.768, -1.13, -15.117], [-0.092, 2.292, -13.01], [-8.569, 2.583, -12.901], [-2.183, 6.221, -12.827], [-4.307, 2.718, -12.735], [-6.612, -1.209, -12.682], [-8.883, 0.017, -12.103], [-4.333, 0.118, -12.09], [-10.812, 3.666, -11.92], [-2.027, 3.722, -11.896], [-6.532, 3.802, -11.77], [-8.733, 0.012, -9.397], [-4.355, 0.015, -9.375], [-10.875, 3.75, -9.279], [-2.143, 3.769, -9.258], [-6.52, 3.783, -9.162], [-10.836, -1.26, -8.405], [-6.54, -1.177, -8.427], [-8.717, 2.477, -8.409], [-2.213, 6.294, -8.415], [-4.315, 2.487, -8.414], [-10.865, -1.255, -5.757], [-6.519, -1.255, -5.757], [-8.692, 2.509, -5.757], [-2.173, 6.273, -5.757], [-4.346, 2.509, -5.757], [-8.692, 0.0, -4.877], [-4.346, 0.0, -4.877], [-6.519, 3.764, -4.877], [0.0, 0.0, -4.877], [-2.173, 3.764, -4.877], [-8.692, 0.0, -2.212], [-4.346, 0.0, -2.212], [-6.519, 3.764, -2.212], [0.0, 0.0, -2.212], [-2.173, 3.764, -2.212], [-10.865, -1.255, -1.332], [-6.519, -1.255, -1.332], [-8.692, 2.509, -1.332], [-2.173, 6.273, -1.332], [-4.346, 2.509, -1.332], [-10.865, -1.255, 1.332], [-6.519, -1.255, 1.332], [-8.692, 2.509, 1.332], [-2.173, 6.273, 1.332], [-4.346, 2.509, 1.332], [-8.692, 0.0, 2.212], [-4.346, 0.0, 2.212], [-6.519, 3.764, 2.212], [0.0, 0.0, 2.212], [-2.173, 3.764, 2.212], [-8.692, 0.0, 4.877], [-4.346, 0.0, 4.877], [-6.519, 3.764, 4.877], [0.0, 0.0, 4.877], [-2.173, 3.764, 4.877], [-10.865, -1.255, 5.757], [-6.519, -1.255, 5.757], [-8.692, 2.509, 5.757], [-2.173, 6.273, 5.757], [-4.346, 2.509, 5.757], [-10.854, -1.253, 8.382], [-6.529, -1.191, 8.433], [-8.595, 2.512, 8.437], [-2.129, 6.247, 8.413], [-4.384, 2.515, 8.432], [-10.796, -3.755, 9.173], [-4.313, -0.012, 9.225], [-2.171, 3.71, 9.242], [-6.484, 3.836, 9.406], [-8.696, 0.048, 9.466], [-9.468, -1.07, 11.751], [-10.441, 2.828, 11.814], [-6.817, 1.375, 11.876], [-3.237, 0.205, 11.854], [-6.03, 4.828, 11.908], [-2.298, 3.741, 11.901], [-8.278, 3.256, 13.052], [-4.673, 1.976, 13.06], [-1.026, 0.752, 13.06], [-0.328, 3.408, 13.449], [-7.666, -1.552, 13.482], [-4.023, 4.673, 13.489], [-6.938, 1.09, 14.305], [-10.558, 2.331, 14.297], [-3.314, -0.184, 14.305], [-9.808, -2.396, 14.785], [-2.557, 2.669, 14.849], [-6.202, 3.929, 14.865], [-1.906, 5.276, 15.317], [-5.544, -0.984, 15.289], [-9.153, 0.248, 15.328], [-8.433, 2.951, 15.802], [-4.802, 1.709, 15.804], [-1.185, 0.432, 15.805], [-7.726, -1.857, 16.442], [-0.456, 3.142, 16.455], [-4.087, 4.417, 16.447], [-7.01, 0.863, 17.066], [-10.63, 2.109, 17.054], [-3.389, -0.39, 17.057], [-6.318, 3.541, 17.581], [-9.952, -2.73, 17.564], [-2.701, 2.294, 17.584], [-9.229, -0.014, 18.144], [-1.984, 4.996, 18.13], [-5.61, -1.284, 18.128], [-8.507, 2.668, 18.737], [-1.275, 0.182, 18.724], [-4.886, 1.399, 18.738], [-7.834, -2.158, 19.214], [-0.566, 2.905, 19.295], [-4.19, 4.11, 19.243], [-7.135, 0.557, 19.868], [-10.745, 1.854, 19.849], [-3.49, -0.714, 19.849], [-10.044, -2.972, 20.446], [-2.767, 2.023, 20.45], [-6.398, 3.257, 20.472], [-9.358, -0.247, 20.987], [-2.038, 4.73, 20.952], [-5.685, -1.554, 20.958]]}}, {"contact_face": "(001)", "contact_strains_percent": [-1.6, -5.3], "area_angstrom2": 81.8, "formula": "Al70Cd33Se40Ti24", "electron_barrier_eV": -0.9, "hole_barrier_eV": 2.31, "interface_energy_J_per_m2": 0.64, "rough_electron_barrier_at_the_opposite_face_eV": 0.88, "depth_of_the_deepest_atom_whose_bonding_differs_from_the_bulks_angstrom": 3.5, "k_mesh": [4, 4, 1], "largest_force_eV_per_angstrom": 0.093, "relaxation_settled": true, "thickest_mixed_layer_angstrom": 0.0, "contact_atoms": 94, "contact_atoms_over_3.6_angstrom_from_the_semiconductors": 72, "structure_from_the_learned_potential": {"lattice_angstrom": [[0.0, 7.528, 0.0], [-10.865, -3.764, 0.0], [4.159, -2.091, 42.914]], "species": ["Al", "Al", "Al", "Al", "Al", "Al", "Al", "Al", "Al", "Al", "Al", "Al", "Al", "Al", "Al", "Al", "Ti", "Ti", "Ti", "Ti", "Ti", "Al", "Ti", "Al", "Se", "Se", "Se", "Se", "Cd", "Cd", "Cd", "Se", "Se", "Se", "Se", "Se", "Cd", "Cd", "Cd", "Cd", "Cd", "Se", "Se", "Se", "Se", "Se", "Cd", "Cd", "Cd", "Cd", "Cd", "Se", "Se", "Se", "Se", "Se", "Cd", "Cd", "Cd", "Cd", "Cd", "Se", "Se", "Se", "Se", "Se", "Cd", "Cd", "Cd", "Cd", "Cd", "Se", "Se", "Se", "Se", "Se", "Cd", "Cd", "Cd", "Cd", "Cd", "Se", "Se", "Se", "Se", "Se", "Cd", "Cd", "Cd", "Cd", "Cd", "Se", "Se", "Se", "Se", "Se", "Se", "Al", "Al", "Al", "Al", "Al", "Al", "Al", "Al", "Al", "Al", "Ti", "Ti", "Ti", "Ti", "Ti", "Ti", "Al", "Al", "Al", "Al", "Al", "Al", "Al", "Al", "Al", "Al", "Al", "Al", "Al", "Al", "Al", "Al", "Al", "Al", "Ti", "Ti", "Ti", "Ti", "Ti", "Ti", "Al", "Al", "Al", "Al", "Al", "Al", "Al", "Al", "Al", "Al", "Al", "Al", "Al", "Al", "Al", "Al", "Al", "Al", "Ti", "Ti", "Ti", "Ti", "Ti", "Ti", "Al", "Al", "Al", "Al", "Al", "Al"], "cartesian_positions_angstrom": [[-7.477, 0.531, -16.429], [-9.283, -1.351, -16.415], [-7.469, 4.302, -16.408], [-0.222, 4.289, -16.398], [-3.834, 4.295, -16.4], [-3.828, 0.534, -16.392], [-5.654, -1.35, -16.401], [-0.219, 0.543, -16.386], [-5.65, 2.415, -16.399], [-2.028, 2.405, -16.383], [-9.281, 2.423, -16.386], [-2.028, 6.186, -16.361], [-5.698, 0.535, -14.3], [-2.043, 4.267, -14.256], [-5.625, 4.3, -14.261], [-9.272, 0.522, -14.242], [-7.47, -1.361, -14.246], [-0.193, 2.432, -14.209], [-7.476, 2.432, -14.21], [-0.213, 6.178, -14.19], [-3.846, -1.309, -14.184], [-9.291, -3.199, -14.177], [-3.843, 2.355, -14.167], [-1.988, 0.561, -14.11], [-9.266, 2.401, -12.427], [-5.787, -1.397, -12.399], [-5.71, 2.466, -12.402], [-1.983, 6.049, -12.369], [-1.624, 2.857, -11.72], [-9.539, -0.996, -11.698], [-3.761, 0.603, -11.595], [-8.751, -0.028, -9.356], [-2.189, 3.723, -9.286], [-0.002, 0.061, -9.517], [-4.305, 0.062, -9.136], [-6.586, 3.793, -9.431], [-10.881, -1.35, -8.374], [-6.583, -1.323, -8.458], [-8.744, 2.618, -8.481], [-2.022, 6.324, -8.445], [-4.494, 2.645, -8.396], [-10.865, -1.255, -5.757], [-6.519, -1.255, -5.757], [-8.692, 2.509, -5.757], [-2.173, 6.273, -5.757], [-4.346, 2.509, -5.757], [-8.692, 0.0, -4.877], [-4.346, 0.0, -4.877], [-6.519, 3.764, -4.877], [0.0, 0.0, -4.877], [-2.173, 3.764, -4.877], [-8.692, 0.0, -2.212], [-4.346, 0.0, -2.212], [-6.519, 3.764, -2.212], [0.0, 0.0, -2.212], [-2.173, 3.764, -2.212], [-10.865, -1.255, -1.332], [-6.519, -1.255, -1.332], [-8.692, 2.509, -1.332], [-2.173, 6.273, -1.332], [-4.346, 2.509, -1.332], [-10.865, -1.255, 1.332], [-6.519, -1.255, 1.332], [-8.692, 2.509, 1.332], [-2.173, 6.273, 1.332], [-4.346, 2.509, 1.332], [-8.692, 0.0, 2.212], [-4.346, 0.0, 2.212], [-6.519, 3.764, 2.212], [0.0, 0.0, 2.212], [-2.173, 3.764, 2.212], [-8.692, 0.0, 4.877], [-4.346, 0.0, 4.877], [-6.519, 3.764, 4.877], [0.0, 0.0, 4.877], [-2.173, 3.764, 4.877], [-10.865, -1.255, 5.757], [-6.519, -1.255, 5.757], [-8.692, 2.509, 5.757], [-2.173, 6.273, 5.757], [-4.346, 2.509, 5.757], [-10.884, -1.224, 8.449], [-6.534, -1.218, 8.462], [-8.73, 2.513, 8.453], [-2.198, 6.274, 8.442], [-4.388, 2.496, 8.453], [-8.718, 0.03, 9.33], [-2.209, 3.766, 9.232], [-6.548, 3.781, 9.191], [-0.058, 0.018, 9.246], [-4.365, -0.001, 9.32], [-10.444, -3.447, 11.834], [-3.315, 0.306, 11.86], [-6.891, 4.074, 11.891], [-3.161, 4.073, 11.898], [-7.052, 0.333, 11.896], [-10.528, 0.34, 11.895], [-5.036, 4.082, 13.572], [-5.186, 0.326, 13.571], [-10.56, -1.816, 13.576], [-10.542, 2.469, 13.583], [-3.082, 2.071, 13.602], [-7.144, -1.679, 13.598], [-3.076, 6.108, 13.608], [-7.156, 2.334, 13.606], [-1.36, 4.091, 13.712], [-8.874, 0.323, 13.716], [-5.11, -1.562, 15.55], [-5.109, 2.205, 15.554], [-1.456, 2.245, 15.696], [-8.765, -1.518, 15.698], [-1.457, 5.926, 15.701], [-8.765, 2.161, 15.708], [-6.974, 4.085, 15.75], [-3.249, 0.32, 15.754], [-3.298, 4.085, 15.784], [-6.921, 0.321, 15.782], [-10.542, -3.443, 15.811], [-10.544, 0.322, 15.91], [-3.302, 5.968, 17.843], [-6.925, -1.556, 17.842], [-10.546, -1.557, 17.893], [-3.302, 2.208, 17.843], [-6.925, 2.204, 17.845], [-10.546, 2.204, 17.895], [-1.506, 4.088, 17.907], [-5.124, 4.088, 17.844], [-8.733, 4.088, 17.879], [-1.493, 0.324, 17.878], [-5.104, 0.324, 17.844], [-8.72, 0.324, 17.906], [-10.545, -3.44, 20.034], [-3.308, 0.324, 20.013], [-6.914, 0.323, 20.018], [-10.545, 0.324, 20.04], [-3.312, 4.087, 20.017], [-6.918, 4.088, 20.013], [-1.497, 5.97, 20.046], [-5.114, -1.559, 20.018], [-8.729, -1.558, 20.046], [-1.497, 2.205, 20.045], [-5.114, 2.205, 20.019], [-8.73, 2.206, 20.048], [-1.495, 0.325, 22.188], [-5.116, 0.326, 22.18], [-8.733, 0.325, 22.191], [-1.494, 4.089, 22.188], [-5.117, 4.088, 22.177], [-8.734, 4.089, 22.188], [-10.547, 2.207, 22.206], [-3.309, 5.971, 22.197], [-6.924, -1.556, 22.199], [-10.547, -1.557, 22.205], [-3.308, 2.207, 22.197], [-6.924, 2.206, 22.2], [-8.734, -1.557, 24.366], [-1.489, 2.204, 24.365], [-5.119, 2.204, 24.358], [-8.734, 2.204, 24.369], [-1.49, 5.971, 24.363], [-5.118, -1.555, 24.357], [-10.541, -3.442, 24.354], [-3.307, 0.326, 24.349], [-6.928, 0.325, 24.364], [-10.543, 0.324, 24.359], [-3.307, 4.086, 24.34], [-6.927, 4.086, 24.346]]}, "structure_relaxed_in_r2scan": {"lattice_angstrom": [[0.0, 7.528, 0.0], [-10.865, -3.764, 0.0], [4.164, -2.097, 42.897]], "species": ["Al", "Al", "Al", "Al", "Al", "Al", "Al", "Al", "Al", "Al", "Al", "Al", "Al", "Al", "Al", "Al", "Ti", "Ti", "Ti", "Ti", "Ti", "Al", "Ti", "Al", "Se", "Se", "Se", "Se", "Cd", "Cd", "Cd", "Se", "Se", "Se", "Se", "Se", "Cd", "Cd", "Cd", "Cd", "Cd", "Se", "Se", "Se", "Se", "Se", "Cd", "Cd", "Cd", "Cd", "Cd", "Se", "Se", "Se", "Se", "Se", "Cd", "Cd", "Cd", "Cd", "Cd", "Se", "Se", "Se", "Se", "Se", "Cd", "Cd", "Cd", "Cd", "Cd", "Se", "Se", "Se", "Se", "Se", "Cd", "Cd", "Cd", "Cd", "Cd", "Se", "Se", "Se", "Se", "Se", "Cd", "Cd", "Cd", "Cd", "Cd", "Se", "Se", "Se", "Se", "Se", "Se", "Al", "Al", "Al", "Al", "Al", "Al", "Al", "Al", "Al", "Al", "Ti", "Ti", "Ti", "Ti", "Ti", "Ti", "Al", "Al", "Al", "Al", "Al", "Al", "Al", "Al", "Al", "Al", "Al", "Al", "Al", "Al", "Al", "Al", "Al", "Al", "Ti", "Ti", "Ti", "Ti", "Ti", "Ti", "Al", "Al", "Al", "Al", "Al", "Al", "Al", "Al", "Al", "Al", "Al", "Al", "Al", "Al", "Al", "Al", "Al", "Al", "Ti", "Ti", "Ti", "Ti", "Ti", "Ti", "Al", "Al", "Al", "Al", "Al", "Al"], "cartesian_positions_angstrom": [[-7.476, 0.543, -16.407], [-9.278, -1.346, -16.382], [-7.479, 4.298, -16.389], [-0.219, 4.298, -16.387], [-3.838, 4.303, -16.388], [-3.835, 0.531, -16.378], [-5.654, -1.342, -16.38], [-0.209, 0.542, -16.365], [-5.653, 2.419, -16.379], [-2.029, 2.402, -16.357], [-9.281, 2.429, -16.363], [-2.027, 6.19, -16.348], [-5.686, 0.532, -14.288], [-2.039, 4.282, -14.275], [-5.643, 4.311, -14.27], [-9.27, 0.558, -14.222], [-7.494, -1.351, -14.231], [-0.2, 2.446, -14.19], [-7.461, 2.439, -14.225], [-0.235, 6.173, -14.198], [-3.837, -1.318, -14.182], [-9.316, -3.209, -14.085], [-3.832, 2.377, -14.166], [-1.979, 0.555, -14.106], [-9.223, 2.42, -12.417], [-5.859, -1.412, -12.393], [-5.637, 2.519, -12.406], [-1.99, 6.016, -12.362], [-1.593, 2.866, -11.731], [-9.5, -1.021, -11.744], [-3.781, 0.532, -11.658], [-8.744, -0.036, -9.37], [-2.189, 3.711, -9.283], [-0.005, 0.041, -9.493], [-4.31, 0.049, -9.162], [-6.586, 3.779, -9.392], [-10.87, -1.352, -8.384], [-6.584, -1.321, -8.47], [-8.75, 2.594, -8.492], [-2.037, 6.308, -8.458], [-4.482, 2.624, -8.411], [-10.865, -1.255, -5.757], [-6.519, -1.255, -5.757], [-8.692, 2.509, -5.757], [-2.173, 6.273, -5.757], [-4.346, 2.509, -5.757], [-8.692, 0.0, -4.877], [-4.346, 0.0, -4.877], [-6.519, 3.764, -4.877], [0.0, 0.0, -4.877], [-2.173, 3.764, -4.877], [-8.692, 0.0, -2.212], [-4.346, 0.0, -2.212], [-6.519, 3.764, -2.212], [0.0, 0.0, -2.212], [-2.173, 3.764, -2.212], [-10.865, -1.255, -1.332], [-6.519, -1.255, -1.332], [-8.692, 2.509, -1.332], [-2.173, 6.273, -1.332], [-4.346, 2.509, -1.332], [-10.865, -1.255, 1.332], [-6.519, -1.255, 1.332], [-8.692, 2.509, 1.332], [-2.173, 6.273, 1.332], [-4.346, 2.509, 1.332], [-8.692, 0.0, 2.212], [-4.346, 0.0, 2.212], [-6.519, 3.764, 2.212], [0.0, 0.0, 2.212], [-2.173, 3.764, 2.212], [-8.692, 0.0, 4.877], [-4.346, 0.0, 4.877], [-6.519, 3.764, 4.877], [0.0, 0.0, 4.877], [-2.173, 3.764, 4.877], [-10.865, -1.255, 5.757], [-6.519, -1.255, 5.757], [-8.692, 2.509, 5.757], [-2.173, 6.273, 5.757], [-4.346, 2.509, 5.757], [-10.879, -1.222, 8.442], [-6.551, -1.214, 8.45], [-8.745, 2.508, 8.442], [-2.211, 6.273, 8.43], [-4.39, 2.501, 8.44], [-8.723, 0.038, 9.404], [-2.203, 3.764, 9.25], [-6.563, 3.78, 9.196], [-0.073, 0.022, 9.271], [-4.381, 0.003, 9.336], [-10.416, -3.442, 11.842], [-3.299, 0.309, 11.849], [-6.879, 4.08, 11.887], [-3.169, 4.077, 11.892], [-7.035, 0.338, 11.885], [-10.525, 0.344, 11.892], [-5.033, 4.084, 13.595], [-5.18, 0.323, 13.595], [-10.561, -1.822, 13.594], [-10.529, 2.478, 13.6], [-3.09, 2.07, 13.602], [-7.132, -1.684, 13.608], [-3.079, 6.115, 13.611], [-7.149, 2.339, 13.606], [-1.366, 4.095, 13.71], [-8.857, 0.321, 13.715], [-5.109, -1.561, 15.54], [-5.11, 2.204, 15.546], [-1.454, 2.24, 15.681], [-8.765, -1.525, 15.686], [-1.453, 5.932, 15.686], [-8.766, 2.168, 15.696], [-6.977, 4.088, 15.75], [-3.243, 0.32, 15.754], [-3.294, 4.087, 15.777], [-6.924, 0.32, 15.78], [-10.541, -3.441, 15.824], [-10.542, 0.321, 15.891], [-3.303, 5.967, 17.836], [-6.919, -1.56, 17.837], [-10.544, -1.557, 17.885], [-3.303, 2.204, 17.837], [-6.92, 2.204, 17.839], [-10.544, 2.201, 17.887], [-1.5, 4.085, 17.898], [-5.117, 4.086, 17.834], [-8.731, 4.087, 17.876], [-1.493, 0.321, 17.877], [-5.104, 0.323, 17.833], [-8.721, 0.323, 17.896], [-10.544, -3.441, 20.025], [-3.309, 0.322, 20.001], [-6.914, 0.323, 20.007], [-10.542, 0.321, 20.032], [-3.309, 4.086, 20.009], [-6.916, 4.087, 20.007], [-1.496, 5.968, 20.058], [-5.113, -1.56, 20.028], [-8.725, -1.559, 20.057], [-1.498, 2.204, 20.058], [-5.112, 2.204, 20.029], [-8.725, 2.205, 20.06], [-1.492, 0.321, 22.186], [-5.113, 0.323, 22.177], [-8.732, 0.324, 22.188], [-1.492, 4.086, 22.186], [-5.114, 4.087, 22.174], [-8.731, 4.088, 22.185], [-10.544, 2.204, 22.201], [-3.306, 5.969, 22.195], [-6.92, -1.558, 22.197], [-10.545, -1.558, 22.205], [-3.307, 2.204, 22.196], [-6.917, 2.204, 22.197], [-8.736, -1.562, 24.363], [-1.486, 2.204, 24.362], [-5.115, 2.21, 24.357], [-8.734, 2.208, 24.367], [-1.49, 5.97, 24.358], [-5.112, -1.565, 24.354], [-10.544, -3.444, 24.353], [-3.31, 0.324, 24.348], [-6.92, 0.323, 24.358], [-10.538, 0.326, 24.359], [-3.302, 4.084, 24.344], [-6.925, 4.087, 24.345]]}}], "notes_on_the_results": {"notes": ["in cells 1, 2, 3 and 4 the two interfaces together are rich in the semiconductor's anions, as the search could choose among a face's endings and add atoms; a real contact with fewer to draw on could have another barrier", "at electron barriers under 0.16 eV the Fermi level is inside r²SCAN's own conduction band, whose electrons may hold the barrier up", "the search could add or remove atoms at the chemical potentials given, as if from a reservoir, and the interface energy includes what that gained; had the two crystals been their only source, with pure elements left over, the same cells would give 1.17 J/m², or less if those elements reacted in turn", "the calculated gap is 0.2 to 0.4 eV narrower than the measured one"]}, "run_times": ["structure search with the learned potential PET-MAD, 6 runs (115 to 230 atoms): 561 to 1,469 s each on 16 vCPUs (AMD EPYC, Intel Xeon).", "r²SCAN relaxation in our DFT code, 3 runs (115 to 167 atoms): 141 to 872 s each on 16 vCPUs (Intel Xeon).", "r²SCAN single point in our DFT code (115 atoms): 488 s on 16 vCPUs (AMD EPYC).", "r²SCAN relaxation in our DFT code (230 atoms): 460 s on 60 vCPUs (Intel Xeon).", "r²SCAN single point in our DFT code, 2 runs (167 to 230 atoms): 272 to 286 s each on 60 vCPUs (AMD EPYC).", "r²SCAN single point in our DFT code (141 atoms): 284 s on 16 vCPUs (AMD EPYC)."]}